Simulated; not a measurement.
{"title": "SiH₃CH₃(g) → SiH₂CH₃* + H*, at facing atoms of two dimer rows (bare Si and bare Si) on Si(001)-2×1", "sort": "dissociative adsorption", "process": "epitaxy on Si from the vapour, or its doping, pretreatment or contamination", "equation": "SiH₃CH₃(g) → SiH₂CH₃* + H*", "surface": "Si(001)-2×1: rows of dimers, eight to a cell. It is clean. The site is facing atoms of two dimer rows (Si and Si), which are bare. In the equation, * marks a group on the surface.", "molecules": ["methylsilane"], "series": [{"series": "dissociative adsorption, as the site changes (reaction: SiH₃CH₃(g) → SiH₂CH₃* + H*; crystal: Si; face: (001)-2×1; cover of the other sites: none)", "what_changes": "the site", "here": "at facing atoms of two dimer rows (bare Si and bare Si)"}, {"series": "dissociative adsorption, as the reaction changes (crystal: Si; face: (001)-2×1; cover of the other sites: none; at facing atoms of two dimer rows (bare Si and bare Si))", "what_changes": "the reaction", "here": "SiH₃CH₃(g) → SiH₂CH₃* + H*"}], "method": {"slab": "The slab has 7 atomic layers, and was built at the bulk's r²SCAN+rVV10 lattice constants. Its lowest two layers are held, as is the underside's ending of H. The top's reconstruction and cover were chosen, and weren't tested against others. For this record DFT relaxed all but the 64 held atoms of the slab's 144 (Si₁₁₂H₃₂), in a periodic cell of 15.37 by 15.37 Å at 90° (2.36 nm²) that is 27.5 Å high.", "dft": "Plane-wave PAW DFT in our DFT code, with a cutoff of 510 eV (around which the plane waves fade out), the single k-point (0.25, 0.25), Gaussian smearing of 0.02 eV and a dipole correction. Each gas is one molecule in a box, at the same cutoff. Structures were converged on r²SCAN+rVV10's own forces, to 0.03 eV/Å unless a doubt says otherwise, by our optimiser, in which a learned potential only chooses the next point. Each energy is then a single point with a search for lower electronic states, magnetic ones included. The values in HSE06-D3(BJ), rev-vdW-DF2 and RPBE are such single points on r²SCAN+rVV10's structures, and not those methods' own minima or saddles. RPBE has no dispersion term, so can put a state that dispersion binds, as it does a large adsorbed molecule, far too high.", "search": "Paths were searched with the potential PET-MAD (PET-MAD-S 1.6, learned from r²SCAN without spin), with D3(BJ) added. From 2 choices of reacting atoms it relaxed 112 poses with the bonds half made, tried to climb from 16 of them to saddles, and drove the bonds from 10 other starts, and found 8 paths, repeats included. 2 of the lowest paths were then tried in DFT. The record gives one that runs downhill from the gas if there is one, and otherwise the lowest, preferring those without side reactions. Each saddle has a negative curvature in DFT, and was followed down on both sides. A lower path, or another reaction altogether, may exist. Any barrier between the gas and the path's start wasn't searched for in DFT.", "zero_point_terms": "They are harmonic, from the vibrations of 16 atoms at and around the reacting bonds, with all the others held. Each is for r²SCAN+rVV10's own states, and needn't suit a method whose value is between others.", "warnings": "The optimiser's points go through the program's interface for dynamics, which can warn of a trajectory's energy whenever the search jumps to an unrelated structure. A real change of electronic state at a given structure shows against its single point, and is then listed as a doubt."}, "known_errors": ["This sort of step missed our check against measurements. Against 3 measured activation energies of hydrides' and HCl's sticking on Si(001) and Ge(001), with zero-point terms added and the lowest of our mechanisms for each, r²SCAN+rVV10 was off by 0.33 eV on average (98% of their mean size), and too low in each. On the same structures the error was 0.26 eV (77%) in HSE06-D3(BJ), 0.21 eV (62%) in rev-vdW-DF2, 0.19 eV (57%) in RPBE. An apparent activation energy of sticking is only a rough measure of the saddle's energy from the gas.", "In 94 random steps of this kind, a second search with two to four times the tries found a path more than 0.1 eV lower, or one with no barrier, in 6, where barriers averaged 1.0 eV. Six slower ones hadn't ended, and neither search can find a mechanism that wasn't among its routes.", "On our structures, mostly of non-metals, VASP's single points repeated 133 of r²SCAN+rVV10's barriers to 0.008 eV on average (1% of their mean size), and 159 reaction energies to 0.012 eV (1%). A finer k-mesh moved such values by under 0.01 eV on average (under 1%), and by 0.17 eV at most.", "Energies are electronic ones, extrapolated to no smearing, with no zero-point, thermal or entropy terms and no spin–orbit coupling. They hold for this slab and coverage, and the slab's size wasn't varied for this case."], "doubts": ["Some of these results are doubtful; see the notes after them."], "reacting_bonds": {"site_and_mechanism": "SiH₂CH₃ goes to a surface Si atom and H to the other", "bonds_to_form": ["Si145–Si11", "H150–Si10"], "bonds_to_break": ["Si145–H150"]}, "outcome": "One saddle was found on the path.", "values": [{"quantity": "barrier", "definition": "The energy of the saddle less that of the path's start.", "eV": {"r²SCAN+rVV10": 0.04, "HSE06-D3(BJ)": -0.04, "rev-vdW-DF2": 0.04, "RPBE": 0.15}, "agreement": "The slab's 3 methods with dispersion disagree on the sign, and span 0.08 eV.", "zero_point_term_to_add_eV": {"r²SCAN+rVV10": 0.0}}, {"quantity": "saddle's energy from the gas", "definition": "The energy of the saddle less that of the reactants apart. It's negative where the saddle lies below the gas's level.", "eV": {"r²SCAN+rVV10": -0.58, "HSE06-D3(BJ)": -0.77, "rev-vdW-DF2": -0.51, "RPBE": 0.23}, "agreement": "The slab's 3 methods with dispersion agree on the sign, and span 0.26 eV, or 45% of r²SCAN+rVV10's value. RPBE, without dispersion, has the opposite sign to r²SCAN+rVV10.", "zero_point_term_to_add_eV": {"r²SCAN+rVV10": 0.03}}, {"quantity": "reverse barrier", "definition": "The energy of the saddle less that of the path's end.", "eV": {"r²SCAN+rVV10": 1.57, "HSE06-D3(BJ)": 1.38, "rev-vdW-DF2": 1.2, "RPBE": 1.48}, "agreement": "The slab's 3 methods with dispersion span 0.37 eV, or 24% of r²SCAN+rVV10's value.", "zero_point_term_to_add_eV": {"r²SCAN+rVV10": -0.01}}, {"quantity": "largest rise", "definition": "Each method's own largest rise from one state to a later one, between the reactants and the products, among the states that it calculated. In r²SCAN+rVV10 it's from the path's start to the saddle.", "eV": {"r²SCAN+rVV10": 0.04, "HSE06-D3(BJ)": 0.0, "rev-vdW-DF2": 0.04, "RPBE": 0.23}, "agreement": "The slab's 3 methods with dispersion span 0.04 eV.", "zero_point_term_to_add_eV": {"r²SCAN+rVV10": 0.0}}, {"quantity": "adsorption energy", "definition": "The energy of the path's start less that of the reactants apart. It's negative where the gas binds, before it reacts. Only places near the reacting sites were searched.", "eV": {"r²SCAN+rVV10": -0.61, "HSE06-D3(BJ)": -0.74, "rev-vdW-DF2": -0.55, "RPBE": 0.08}, "agreement": "The slab's 3 methods with dispersion agree on the sign, and span 0.19 eV, or 31% of r²SCAN+rVV10's value. RPBE, without dispersion, has the opposite sign to r²SCAN+rVV10.", "zero_point_term_to_add_eV": {"r²SCAN+rVV10": 0.03}}, {"quantity": "reaction energy", "definition": "The energy of the path's end less that of the reactants apart. It's negative where the step releases energy. The product is the minimum in which this path ends, relaxed again from a start with unpaired spins, and may not be the lowest.", "eV": {"r²SCAN+rVV10": -2.14, "HSE06-D3(BJ)": -2.15, "rev-vdW-DF2": -1.71, "RPBE": -1.26}, "agreement": "The slab's 3 methods with dispersion agree on the sign, and span 0.44 eV, or 21% of r²SCAN+rVV10's value. RPBE, without dispersion, has the same sign as r²SCAN+rVV10.", "zero_point_term_to_add_eV": {"r²SCAN+rVV10": 0.04}}], "rate_constants": {"about": "log₁₀ of rates in s⁻¹ over one saddle at one site, by harmonic transition-state theory. Each takes its method's energies, and r²SCAN+rVV10's quantum vibrations of the atoms that the zero-point terms cover, with those under 50 cm⁻¹ raised to that. The spread is that of the methods with dispersion. It isn't the whole error, since tunnelling, other paths, anharmonic motion and the other atoms' entropy are left out. None is given where a barrier is too low for the theory, or from a molecule that the method binds by under 3kT. They haven't been checked against measurements, and aren't rates of growth or etching.", "tables": [{"of": "From the gas over the saddle. It's for a free site and an ideal gas at 1 Torr, and holds while adsorbed molecules mostly desorb again. None is given where they would mostly fill the site.", "rates": [{"celsius": 400, "log10_per_second": {"r²SCAN+rVV10": null, "HSE06-D3(BJ)": null, "rev-vdW-DF2": 4.7, "RPBE": -0.8}}, {"celsius": 600, "log10_per_second": {"r²SCAN+rVV10": 4.4, "HSE06-D3(BJ)": null, "rev-vdW-DF2": 4.0, "RPBE": -0.2}}, {"celsius": 800, "log10_per_second": {"r²SCAN+rVV10": 3.9, "HSE06-D3(BJ)": null, "rev-vdW-DF2": 3.6, "RPBE": 0.2}}, {"celsius": 1000, "log10_per_second": {"r²SCAN+rVV10": 3.7, "HSE06-D3(BJ)": 4.4, "rev-vdW-DF2": 3.4, "RPBE": 0.5}, "spread_in_decades": 1.0}]}, {"of": "From the path's start over the saddle. The molecule can desorb instead, so this doesn't rank gases by how readily they react.", "rates": [{"celsius": 400, "log10_per_second": {"r²SCAN+rVV10": 11.8, "HSE06-D3(BJ)": null, "rev-vdW-DF2": 11.7, "RPBE": null}}, {"celsius": 600, "log10_per_second": {"r²SCAN+rVV10": 11.8, "HSE06-D3(BJ)": null, "rev-vdW-DF2": 11.8, "RPBE": null}}, {"celsius": 800, "log10_per_second": {"r²SCAN+rVV10": 11.9, "HSE06-D3(BJ)": null, "rev-vdW-DF2": 11.8, "RPBE": null}}, {"celsius": 1000, "log10_per_second": {"r²SCAN+rVV10": 11.9, "HSE06-D3(BJ)": null, "rev-vdW-DF2": 11.9, "RPBE": null}}]}, {"of": "Backwards from the path's end over the saddle.", "rates": [{"celsius": 400, "log10_per_second": {"r²SCAN+rVV10": 0.6, "HSE06-D3(BJ)": 2.0, "rev-vdW-DF2": 3.3, "RPBE": 1.2}, "spread_in_decades": 2.7}, {"celsius": 600, "log10_per_second": {"r²SCAN+rVV10": 3.3, "HSE06-D3(BJ)": 4.3, "rev-vdW-DF2": 5.4, "RPBE": 3.7}, "spread_in_decades": 2.1}, {"celsius": 800, "log10_per_second": {"r²SCAN+rVV10": 4.9, "HSE06-D3(BJ)": 5.8, "rev-vdW-DF2": 6.6, "RPBE": 5.3}, "spread_in_decades": 1.7}, {"celsius": 1000, "log10_per_second": {"r²SCAN+rVV10": 6.1, "HSE06-D3(BJ)": 6.8, "rev-vdW-DF2": 7.5, "RPBE": 6.4}, "spread_in_decades": 1.4}]}]}, "notes": ["Where two minima follow each other on the path, the saddle between them wasn't located. They can differ in conformation or in bonding.", "In the potential, 5 of the 8 paths that were found reached the product with no saddle.", "HSE06-D3(BJ)'s values are less sure, since the program warned of the surface before the step, the path's start, the saddle and the path's end (dispersion reference change)."], "states": {"about": "All of these are r²SCAN+rVV10's, unless a key names another method. An atom's number is its place in the cell, and a bonded neighbour is any atom within about 1.3 times the sum of the covalent radii, which at a saddle can be a mere contact. Energies count from the surface before the step, with any arriving gas far away. An imaginary wavenumber is from DFT's curvature along a direction that the optimiser's model gave, so its size is a lower limit. Stiff vibrations are the harmonic ones above 1300 cm⁻¹, of the atoms around the reacting bonds alone. Bader's charges are left out where their basins were doubtful, and on a slab with covalent bonds between like atoms, where their signs can mislead. Löwdin's are on another scale, and are too positive by the electrons that their orbitals miss, as their mean shows. Atoms' moments are Hirshfeld's. A slab's gap and edges are those of the whole thin slab at its k-points, surface states and underside included, so they aren't the material's own. Those points omit Γ, so they can overstate even the slab's gap, and serve only to compare states. Where a molecule has no bound empty level, its LUMO is a state of its box. The dipole is the whole cell's, and is positive where its positive end is on top.", "in_order": [{"state": "the surface before the step", "is": "a minimum", "bonded_neighbours_Å": {"Si10": "Si22 2.33, Si26 2.33, Si9 2.34", "Si11": "Si12 2.34, Si23 2.39, Si27 2.39"}, "loewdin_charges_e": {"Si10": 0.24, "Si11": -0.12, "mean of all atoms": 0.04}, "gap_eV": {"r²SCAN+rVV10": 0.58, "HSE06-D3(BJ)": 0.96}, "band_edges_from_the_vacuum_eV": {"r²SCAN+rVV10": {"highest_filled": -5.34, "lowest_empty": -4.76}, "HSE06-D3(BJ)": {"highest_filled": -5.51, "lowest_empty": -4.55}}, "dipole_e_Å": -0.33}, {"state": "the arriving gas", "is": "a molecule of SiCH₆", "lengths_Å": {"Si145–H150": 1.48}, "stiff_vibrations_per_cm": [1457, 1458, 2216, 2217, 2221, 3039, 3117, 3118], "bonded_neighbours_Å": {"Si145": "H152 1.48, H151 1.48, H150 1.48, C146 1.87", "H150": "Si145 1.48"}, "loewdin_charges_e": {"Si145": 0.74, "H150": -0.1, "mean of all atoms": 0.04}, "homo_lumo_gap_eV": {"r²SCAN+rVV10": 8.06, "HSE06-D3(BJ)": 8.33}}, {"state": "the path's start", "is": "a minimum", "energy_eV": -0.61, "lengths_Å": {"Si145–Si11": 3.99, "H150–Si10": 1.76, "Si145–H150": 1.56}, "stiff_vibrations_per_cm": [1430, 1432, 1844, 2241, 2262, 3024, 3107, 3120], "bonded_neighbours_Å": {"Si10": "H150 1.76, Si22 2.35, Si26 2.36, Si9 2.40", "Si11": "Si12 2.33, Si23 2.39, Si27 2.39", "Si145": "H151 1.48, H152 1.48, H150 1.56, C146 1.85", "H150": "Si145 1.56, Si10 1.76"}, "loewdin_charges_e": {"Si10": 0.24, "Si11": -0.18, "Si145": 0.86, "H150": -0.1, "mean of all atoms": 0.04}, "gap_eV": {"r²SCAN+rVV10": 0.6, "HSE06-D3(BJ)": 0.98}, "dipole_e_Å": 0.1}, {"state": "intermediate 1", "is": "a minimum", "energy_eV": -0.58, "lengths_Å": {"Si145–Si11": 3.49, "H150–Si10": 1.74, "Si145–H150": 1.59}, "other_bonds_since_the_reactants": "Si10–Si145 formed"}, {"state": "the saddle", "is": "a saddle", "energy_eV": -0.58, "lengths_Å": {"Si145–Si11": 3.19, "H150–Si10": 1.7, "Si145–H150": 1.64}, "angles_deg": {"H150–Si145–Si11": 153, "Si145–H150–Si10": 122}, "imaginary_wavenumber_per_cm": 48, "stiff_vibrations_per_cm": [1437, 1440, 1540, 2249, 2286, 3024, 3111, 3125], "bonded_neighbours_Å": {"Si10": "H150 1.70, Si22 2.36, Si26 2.36, Si9 2.42, Si145 2.93", "Si11": "Si12 2.36, Si23 2.39, Si27 2.39", "Si145": "H151 1.47, H152 1.48, H150 1.64, C146 1.85, Si10 2.93", "H150": "Si145 1.64, Si10 1.70"}, "loewdin_charges_e": {"Si10": 0.25, "Si11": -0.18, "Si145": 0.82, "H150": -0.09, "mean of all atoms": 0.04}, "gap_eV": {"r²SCAN+rVV10": 0.57, "HSE06-D3(BJ)": 0.95}, "dipole_e_Å": 0.06}, {"state": "the path's end", "is": "a minimum", "energy_eV": -2.14, "lengths_Å": {"Si145–Si11": 2.34, "H150–Si10": 1.49, "Si145–H150": 3.97}, "stiff_vibrations_per_cm": [1445, 1447, 2165, 2187, 2197, 3018, 3099, 3109], "bonded_neighbours_Å": {"Si10": "H150 1.49, Si22 2.36, Si26 2.36, Si9 2.40", "Si11": "Si145 2.34, Si23 2.36, Si27 2.37, Si12 2.39", "Si145": "H152 1.49, H151 1.49, C146 1.87, Si11 2.34", "H150": "Si10 1.49"}, "loewdin_charges_e": {"Si10": 0.16, "Si11": 0.02, "Si145": 0.62, "H150": -0.04, "mean of all atoms": 0.04}, "moments_muB": {"cell": 0.0, "Si12": -0.57, "Si9": 0.57}, "gap_eV": {"r²SCAN+rVV10": 0.6, "HSE06-D3(BJ)": 0.93}, "dipole_e_Å": -0.08}]}, "structures": {"about": "Positions in Å of the reacting groups and the atoms that hold them, with the vacuum along +z. The slab is periodic in its plane, so two bonded atoms may be printed a cell apart. The minima and saddles are r²SCAN+rVV10's.", "the path's start": "Si9 0.58 7.68 15.31; Si10 2.91 7.68 14.71; Si11 8.36 7.68 15.25; Si12 10.57 7.69 14.52; Si22 3.71 5.68 13.77; Si23 7.79 5.87 13.80; Si26 3.72 9.70 13.80; Si27 7.80 9.50 13.80; Si145 4.83 7.44 17.10; C146 5.56 9.11 17.41; H147 6.51 8.99 17.94; H148 5.75 9.64 16.48; H149 4.89 9.72 18.02; H150 3.47 7.67 16.38; H151 5.61 6.56 16.21; H152 4.38 6.73 18.32", "the saddle": "Si9 0.61 7.68 15.35; Si10 2.96 7.69 14.76; Si11 8.33 7.68 15.25; Si12 10.59 7.68 14.55; Si22 3.71 5.69 13.76; Si23 7.79 5.87 13.79; Si26 3.70 9.69 13.76; Si27 7.79 9.50 13.79; Si145 5.37 7.68 16.42; C146 5.61 9.13 17.54; H147 6.64 9.17 17.89; H148 5.36 10.06 17.02; H149 4.95 9.05 18.41; H150 3.74 7.66 16.27; H151 5.70 7.83 14.99; H152 5.58 6.33 16.96", "the path's end": "Si9 0.81 7.69 14.93; Si10 3.21 7.69 14.97; Si11 8.46 7.69 15.01; Si12 10.85 7.69 14.89; Si22 3.74 5.71 13.80; Si23 7.79 5.80 13.75; Si26 3.74 9.67 13.80; Si27 7.79 9.57 13.74; Si145 7.57 7.75 17.17; C146 7.64 9.49 17.86; H147 8.66 9.87 17.85; H148 7.01 10.16 17.26; H149 7.27 9.51 18.89; H150 3.68 7.69 16.39; H151 6.16 7.27 17.10; H152 8.33 6.80 18.02"}, "notes_on_the_results": {"doubts": ["A further relaxation, which began with an unpaired electron on each lone dangling bond, lowered the path's end by 0.31 eV in r²SCAN+rVV10, and the values use that form. The way to it wasn't calculated, and any other state with two such bonds may be too high by about as much.", "Another proposed path, which might be lower, came to nothing in DFT. It reacted in another way first."]}, "run_times": ["relaxations with the learned potential PET-MAD and D3(BJ) (144 atoms): 34 s on 8 vCPUs (AMD EPYC).", "r²SCAN+rVV10 relaxation in our DFT code, with the learned potential PET-MAD choosing the steps, 7 runs (144 to 154 atoms): 44 to 210 s each on 16 vCPUs (AMD EPYC, Intel Xeon).", "r²SCAN+rVV10 single point in our DFT code, with a search for lower electronic states, 10 runs (144 to 152 atoms): 110 to 514 s each on 16 vCPUs (AMD EPYC, Intel Xeon).", "search for the step's paths with the learned potential PET-MAD and D3(BJ) (152 atoms): 4,460 s on 16 vCPUs (AMD EPYC).", "r²SCAN+rVV10 relaxation of a molecule in our DFT code, with the learned potential PET-MAD choosing the steps (8 atoms): 19 s on 8 vCPUs (AMD EPYC).", "r²SCAN+rVV10 single point of a molecule in our DFT code, with a search for lower electronic states (8 atoms): 18 s on 8 vCPUs (AMD EPYC).", "r²SCAN+rVV10 search for saddles and their ends in our DFT code, with the learned potential PET-MAD choosing the steps (152 atoms): 11,926 s on 16 vCPUs (Intel Xeon).", "rev-vdW-DF2 single point of a molecule in our DFT code, with a search for lower electronic states (8 atoms): 14 s on 8 vCPUs (AMD EPYC).", "RPBE single point of a molecule in our DFT code, with a search for lower electronic states (8 atoms): 9 s on 8 vCPUs (AMD EPYC).", "HSE06-D3(BJ) single point of a molecule in our DFT code, with a search for lower electronic states (8 atoms): 14 s on 8 vCPUs (AMD EPYC).", "rev-vdW-DF2 single point in our DFT code, with a search for lower electronic states (144 atoms): 59 s on 16 vCPUs (AMD EPYC).", "RPBE single point in our DFT code, with a search for lower electronic states (144 atoms): 51 s on 16 vCPUs (AMD EPYC).", "HSE06-D3(BJ) single point in our DFT code, with a search for lower electronic states (144 atoms): 22 s on one H200.", "rev-vdW-DF2 single points on 3 structures in our DFT code, with a search for lower electronic states (152 atoms): 1,092 s on 16 vCPUs (Intel Xeon).", "RPBE single points on 3 structures in our DFT code, with a search for lower electronic states (152 atoms): 282 s on 16 vCPUs (AMD EPYC).", "HSE06-D3(BJ) single points on 3 structures in our DFT code, with a search for lower electronic states (152 atoms): 2,019 s on 16 vCPUs (AMD EPYC).", "r²SCAN+rVV10 force constants by finite differences in our DFT code, 4 runs (144 to 152 atoms): 567 to 10,622 s each on 16 vCPUs (AMD EPYC, Intel Xeon).", "r²SCAN+rVV10 force constants by finite differences in our DFT code (8 atoms): 98 s on 8 vCPUs (AMD EPYC)."]}